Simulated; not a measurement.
{"formula": "K2Ga3", "space_group": "I4/mmm", "property": "band gap", "method": {"name": "HSE06, without phonons or spin–orbit coupling, but for the values that name the coupling", "program": "dft"}, "notes": ["HSE06's band edges were sought on its k-mesh, at points where the ground state's bands lie at or near their edges, and where its own levels pointed to a narrower gap. So a place that symmetry doesn't fix is usually taken from those bands, and is only rough.", "Coordinates of k are in the reciprocal axes of the conventional cell."], "structure": {"cell": {"a": 6.1, "c": 14.677}, "sites": [["K", "4d", 0, 0.5, 0.25], ["K", "4e", 0, 0, 0.3907], ["Ga", "4e", 0, 0, 0.1387], ["Ga", "8i", 0.2943, 0, 0]], "relaxed_in": "r²SCAN", "starting_structure": "a calculated one from the Materials Project"}, "values": {"band_gap_eV": 0.72, "gap_type": "indirect", "valence_top_at": "zone-boundary point k = (0.5, 0.5, 0.5)", "conduction_bottom_at": "near k = (0.41, 0.41, 1)", "least_direct_gap_eV": 0.86, "least_direct_gap_at": "near k = (0.56, 0.44, 0)", "band_gap_with_spin_orbit_eV": 0.72}, "ground_state": {"method": "r²SCAN", "program": "dft", "energy_above_hull_meV_per_atom": 0, "band_gap_eV": 0.54, "magnetic_order": "none"}, "notes_on_the_results": {"notes": ["At their nearest, the two edges' k-points lie 0.25 Å⁻¹ apart.", "Spin–orbit coupling doesn't change the gap in r²SCAN on this structure, and so is taken not to change HSE06's."], "on_the_method": {"known_error": "In our tests on 27 semiconductors to which it gave under 1 eV, HSE06 missed the measured gap by 0.2 eV on average."}}, "run_times": {"this_property": ["HSE06 single point with band energies (10 atoms, 75 k-points, bands at 10 k-points): 32 s on 16 vCPUs (AMD EPYC).", "r²SCAN+SOC single point with band energies (10 atoms, 75 k-points, with a search for the band edges over many further k-points): 9 s on 16 vCPUs (AMD EPYC).", "Together these used 11 vCPU-minutes.", "Of these, the runs added for a study of the band edges with spin–orbit coupling (methods run: r²SCAN+SOC) used 2.4 vCPU-minutes.", "A calculation may also rest on runs that weren't added for it."]}}